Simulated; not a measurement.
{"formula": "Ti5NbSb2", "space_group": "P-4m2", "property": "surface energy and work function", "of": {"face": "(1 1 0)", "terminations": ["half a plane of Sb, with 2 Ti at 0.92 Å beneath it as cut", "half a plane of Sb, with 2 Ti at 0.92 Å beneath it as cut"]}, "method": {"name": "r²SCAN on a slab", "program": "dft"}, "notes": ["The cut leaves half of one plane on each side, and a face that ends in a whole plane can have very different values.", "The cut breaks 25.8 Ti–Sb (2.91 to 2.94 Å), 15.5 Ti–Ti (2.60 to 3.22 Å), 10.3 Ti–Nb (3.18 Å) and 5.2 Nb–Sb (2.94 Å) bonds per nm², for the two new faces together.", "The slab's two sides end in the same planes, but their atoms may lie differently, so its energy and stress are their means, and any pair of numbers has one for each.", "The slab is bare and stoichiometric. A learned potential (PET-OMat) chose its cut and starting positions, from which r²SCAN relaxed it, with its middle held.", "The values leave out spin–orbit coupling.", "The remaining notes are on the crystal's structure and ground state.", "r²SCAN can give a metal moments that are too large, or that the real one lacks, and can choose the wrong order."], "caution": "Some of these results are doubtful; see the notes after them.", "structure": {"cell": {"a": 5.242, "c": 5.225}, "sites": [["Ti", "1a", 0, 0, 0], ["Ti", "4k", 0.2476, 0.5, 0.2591], ["Nb", "1d", 0, 0, 0.5], ["Sb", "2g", 0, 0.5, 0.7568]], "relaxed_in": "r²SCAN", "starting_structure": "a calculated one from the Open Quantum Materials Database", "slab": {"atoms": 48, "thickness_A": 11.1, "surface_cell": {"a": 5.22, "b": 14.83, "gamma": 90.0}}}, "values": {"mean_surface_energy_J_per_m2": null, "work_function_eV": null}, "ground_state": {"method": "r²SCAN", "program": "dft", "energy_above_hull_meV_per_atom": 0, "magnetic_order": "ferromagnetic"}, "notes_on_the_results": {"notes": ["The slab, or the cell that it's set against, may not have kept the crystal's state of spins and orbitals. So its figures are unreliable, and none is given as a value."], "on_the_method": {"known_error": "None applies, since it gives no value."}}, "run_times": {"this_property": ["The learned potential PET-OMat, first guess at the structure, which DFT may not use (8 atoms): 10 s on 4 vCPUs (AMD EPYC).", "The learned potential PET-OMat, screening and relaxations of candidate slabs, 3 runs (at most 96 atoms): from 41 s (1 face) to 3.2 min (12 faces) on 16 vCPUs (AMD EPYC), summing to 4.7 min.", "r²SCAN relaxation in a fixed cell, 7 runs (spin-polarised, cell with vacuum): from 95 s (16 atoms, 49 k-points, 5 steps) to 12 min (48 atoms, 21 k-points, 5 steps) on 16 vCPUs, summing to 33 min.", "r²SCAN single point, 13 runs (spin-polarised): from 36 s (8 atoms, 1,573 k-points) to 9.1 min (32 atoms, 64 k-points, cell with vacuum) on 16 vCPUs, summing to 43 min.", "Together these used 22 vCPU-hours.", "These runs were for 7 cuts of its faces together."]}}